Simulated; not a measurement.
{"fragment": "MoO(OH)Cl2", "formula": "MoHO2Cl2", "face": "Mo₃Si(110)", "about": "Part of a network of reactions for the thermal atomic layer deposition of Mo3Si on itself. The slab was cut from the crystal at rev-vdW-DF2's lattice (a = 4.891 Å), and is 6.7 Å thick, with its lowest 44% of atoms held and Si outermost. In rev-vdW-DF2 it had the lowest surface energy of 15 endings of 5 low-index faces that aren't polar, each in its smallest cell, at chemical potentials midway between those of the film's equilibria with its two neighbouring solids. In rev-vdW-DF2's tests of this slab with Cl, CO and an adatom, a finer k-mesh than the energies' moved an energy of adsorption by up to 0.008 eV (0.5%), a wider cell (where the site was the same) by 0.005 eV (0.3%), and more held layers by 0.05 eV (3.1%), where the percentages are of those energies' mean size.", "method": "Plane-wave PAW DFT. rev-vdW-DF2 made the structures and vibrations, from starts that learned potentials proposed, and r²SCAN+rVV10, optB88-vdW and RPBE are single points on those structures. optB88-vdW is close kin to rev-vdW-DF2, so their agreement shows little, and RPBE has no dispersion, so it binds large fragments too weakly. A star marks what is adsorbed. Each fragment is alone in its cell on a clean face, where a film that grows is crowded and rough. Energies are electronic, with no zero-point energy unless they say so. The slab is Mo48Si24, with its lowest 32 atoms held, in a cell of 1.35 nm² by 22.5 Å, with a dipole correction. Its k-mesh is 2×2 shifted for structures and 3×3 shifted for energies, which are extrapolated from a Gaussian smearing of 0.2 eV. Each energy had a search for lower electronic states. rev-vdW-DF2's also tested for a magnet, and the other methods have spin only where it found one. Free molecules and solids were relaxed in rev-vdW-DF2 too, in cells and meshes of their own, and each method has one cutoff for them and the slab. Atoms count as bonded within 1.22 times the sum of their covalent radii plus 0.1 Å, and hollows of different stacking aren't told apart. Wavenumbers are with the slab held still, so by the reduced mass the stretch of a bond to one of its atoms is too low, by up to about half where that atom is much the lighter.", "search": "The learned potential PET-MAD relaxed 112 starts, which were made by docking it at random sites. It then tried 96 changes to the lowest. Another learned potential relaxed 144 more starts. DFT relaxed 5 of the proposed structures.", "known_errors": ["Against 9 binding energies of H, O and small molecules on Ru, Rh and Ir, derived from measurements, the mean absolute error was 0.33 eV (29% of the mean size) in rev-vdW-DF2, 0.49 (43%) in r²SCAN+rVV10, 0.33 (29%) in optB88-vdW and 0.29 (25%) in RPBE. In rev-vdW-DF2, all of them were too strong. RPBE's error is mostly that of NH₃ and two alkanes, which it binds too weakly or not at all. In rev-vdW-DF2, 7 differences between them of over 0.2 eV (0.61 on average) were 25% off, and 100% had the right sign. So rev-vdW-DF2 missed our pass mark (0.2 eV and 25%, with differences under 50% off and 85% right in sign). Trends between faces are barely tested. No measured case had a halogen, a precursor or a large ligand, or was on Mo or a compound.", "In all 26 whole reactions that were checked against tabulated enthalpies (of metal halides, carbonyls and RuO₄), all four methods put the way from the gaseous precursor to the film too far uphill, by a mean 1.6 to 1.9 eV a molecule (47% to 57% of the mean size). Their spread doesn't show this error, and how it's shared among the steps is unknown.", "A random 75 early fragments were searched again, about three times as hard and from another seed. In rev-vdW-DF2 that found a state over 0.1 eV lower (3% of a mean formation energy) in 6 of them, by at most 0.8 eV. The larger ones among them had had about 50 to 65 starts on PET-MAD, where later ones have 112."], "first_starts_that_became_something_else_on_PET-MAD": {"MoO(OH)Cl* + Cl*": 10, "MoOCl2* + OH*": 2}, "formation_energy_eV": {"reaction": "Mo(solid) + 2 HCl(g) + 2 H2O(g) → MoO(OH)Cl2* + 2.5 H2(g)", "rev-vdW-DF2": -3.58, "r²SCAN+rVV10": -3.72, "optB88-vdW": -3.86, "RPBE": -1.96, "range": "1.90 eV, 58% of their mean size (0.28 eV without RPBE)", "signs": "agree"}, "in_rev-vdW-DF2": {"bonded": "Mo to 3 Mo and 2 Si; Cl to 1 Mo; O to 1 Si; O to 1 Mo and 1 Si", "bonds_to_the_slab_Å": {"Mo1–Si(s)": [2.41, 2.86], "Mo1–Mo(s)": [2.84, 2.86, 3.06], "Cl2–Mo(s)": [2.63], "O4–Si(s)": [1.78], "O6–Si(s)": [1.74], "O6–Mo(s)": [2.15]}, "own_bonds_Å": {"Mo1–Cl2": 2.66, "Mo1–Cl3": 2.37, "Mo1–O4": 2.15, "O4–H5": 0.99, "Mo1–O6": 2.05}, "bader_charge_e": -2.1, "bader_charges_e": {"Mo1": 1.07, "Cl2": -0.58, "Cl3": -0.53, "O4": -1.32, "H5": 0.58, "O6": -1.32}, "work_function_eV": {"clean": 4.7, "with_it": 5.12}, "d_band_centre_of_the_bonded_atoms_when_clean_eV": -0.34, "largest_move_of_a_slab_atom_Å": 0.13, "poses_and_their_eV_above_it_on_the_structures_mesh": [["Mo to 3 Mo and 2 Si; Cl to 1 Mo; O to 1 Si; O to 1 Mo and 1 Si", 0.0], ["Mo to 3 Mo and 2 Si; Cl to 1 Mo; O to 1 Mo; O to 1 Si", 0.13], ["Mo to 2 Mo and 2 Si; Cl to 1 Mo (×2); O to 1 Si; O to 1 Mo and 1 Si", 0.28], ["Mo to 2 Mo and 2 Si; Cl to 1 Mo; O to 1 Mo; O to 1 Si", 0.45], ["Mo to 2 Mo and 2 Si; Cl to 1 Mo (×2); O to 1 Si", 0.63]], "structure_Å": "Mo1 0.00 0.00 1.12; Cl2 0.33 -2.50 1.96; Cl3 -1.83 0.12 2.61; O4 2.05 -0.23 1.75; H5 2.13 -1.15 2.10; O6 -0.22 2.04 1.12; Mo(s) 0.67 -0.77 -1.55; Mo(s) -1.35 0.65 -1.55; Mo(s) 1.08 2.00 -0.59; Si(s) 2.68 0.03 0.10; Si(s) -1.50 -1.51 0.00; Mo(s) 0.27 -3.44 -0.50; Si(s) -1.35 2.86 0.09"}, "run_times": ["a search for a fragment's poses with the learned potential PET-MAD (78 atoms): 597 s on 16 vCPUs (AMD EPYC).", "relaxations with a learned potential, and not DFT (78 atoms): 26 s on one shared H100.", "rev-vdW-DF2 relaxation of a slab, 6 runs (72 to 78 atoms): 31 to 203 s each on 16 vCPUs (AMD EPYC).", "rev-vdW-DF2 single point on a slab, with a search for lower electronic states, 3 runs (72 to 78 atoms): 19 to 312 s each on 16 vCPUs (AMD EPYC).", "r²SCAN+rVV10 single point on a slab, with a search for lower electronic states, 2 runs (72 to 78 atoms): 95 to 254 s each on 16 vCPUs (AMD EPYC).", "optB88-vdW single point on a slab, with a search for lower electronic states, 2 runs (72 to 78 atoms): 30 to 54 s each on 16 vCPUs (AMD EPYC).", "RPBE single point on a slab, with a search for lower electronic states, 2 runs (72 to 78 atoms): 39 to 52 s each on 16 vCPUs (AMD EPYC).", "rev-vdW-DF2 force constants of an adsorbate by finite differences in the DFT code (78 atoms): 564 s on 16 vCPUs (AMD EPYC)."]}